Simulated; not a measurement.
{"formula": "La2BiAsO6", "space_group": "Cmc2_1", "property": "electric field gradients and quadrupole couplings", "method": {"name": "r²SCAN", "program": "dft", "known_error": "In our tests on 74 crystals, 83 quadrupole couplings of various elements lay typically 10% from the measured ones, and within 25% four times in five, though small ones can be far off."}, "notes": ["The gradients are for atoms at rest. Vzz is the tensor's principal value of largest size. A coupling is the size of eQVzz/h, for the isotope's tabulated quadrupole moment Q (Stone, IAEA, INDC(NDS)-0833, 2021, and for Bi arXiv:2503.19488). A site's number counts its element's sites in the structure's order. The gradients are calculated with harder PAW data than usual, which can change the gradients at elements other than Bi by about a tenth.", "Spin–orbit coupling is left out, which can move the gradients at and beside Bi. In our tests it moved some heavy elements' by next to nothing, and Bi's in Bi₂Se₃ by over half.", "The remaining notes are on the crystal's structure and ground state.", "With spin–orbit coupling a gap in r²SCAN is usually too narrow, so it needn't be nearer the real one than the gap without."], "caution": "Some of these results are doubtful; see the notes after them.", "values": {"sites": {"La": {"Vzz_1e21_V_per_m2": 19.6, "asymmetry": 0.96, "isotope": "139La", "quadrupole_coupling_size_MHz": 97.5, "highest_NQR_line_MHz": 18.8}, "Bi": {"Vzz_1e21_V_per_m2": -25.2, "asymmetry": 0.79, "Vzz_axis": "at 32° to its shortest bond (to O)", "isotope": "209Bi", "quadrupole_coupling_size_MHz": 257, "highest_NQR_line_MHz": 40.6}, "As": {"Vzz_1e21_V_per_m2": -24.5, "asymmetry": 0.07, "isotope": "75As", "quadrupole_coupling_size_MHz": 184, "highest_NQR_line_MHz": 92.3}, "O1": {"Vzz_1e21_V_per_m2": 7.38, "asymmetry": 0.09, "isotope": "17O", "quadrupole_coupling_size_MHz": 4.57, "highest_NQR_line_MHz": 1.37}, "O2": {"Vzz_1e21_V_per_m2": 5.73, "asymmetry": 0.34, "isotope": "17O", "quadrupole_coupling_size_MHz": 3.55, "highest_NQR_line_MHz": 1.04}, "O3": {"Vzz_1e21_V_per_m2": 8.87, "asymmetry": 0.16, "isotope": "17O", "quadrupole_coupling_size_MHz": 5.49, "highest_NQR_line_MHz": 1.64}, "O4": {"Vzz_1e21_V_per_m2": 5.29, "asymmetry": 0.16, "isotope": "17O", "quadrupole_coupling_size_MHz": 3.27, "highest_NQR_line_MHz": 0.976}}}, "structure": {"cell": {"a": 9.346, "b": 11.595, "c": 6.22}, "sites": [["La", "8b", 0.2, 0.1126, 0], ["Bi", "4a", 0, 0.4023, 0.004], ["As", "4a", 0, 0.17, 0.4378], ["O", "4a", 0, 0.0457, 0.2578], ["O", "4a", 0, 0.2281, 0.8979], ["O", "8b", 0.1458, 0.2492, 0.3253], ["O", "8b", 0.1681, 0.4697, 0.7921]], "relaxed_in": "r²SCAN", "starting_structure": "a calculated one from the Open Quantum Materials Database"}, "ground_state": {"method": "r²SCAN", "program": "dft", "energy_above_hull_meV_per_atom": 114, "magnetic_order": "none"}, "notes_on_the_results": {"notes": ["By Löwdin's projections, Bi's p orbital along the axis of Vzz holds 0.62 electrons, and the two across it 0.53 each on average. These counts move charge from anions to cations, so they compare only between sites with like neighbours, and to about 0.03 electron. In our tests an imbalance of under 0.2 electron followed the gradient poorly.", "Where the asymmetry is near 1, Vzz's sign and axis say little.", "The remaining notes are on the crystal's structure and ground state.", "Without spin–orbit coupling, a wide gap in r²SCAN of an oxide of Bi is typically within about 10% of the measured edge of absorption."]}, "run_times": {"this_property": ["r²SCAN single point with electric field gradients (20 atoms, 120 k-points, 800 eV cutoff): 1.7 min on 4 vCPUs (AMD EPYC).", "r²SCAN single point (20 atoms, 120 k-points): 56 s on 4 vCPUs (AMD EPYC).", "Together these used 10 vCPU-minutes."]}}